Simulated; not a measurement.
{"formula": "InP", "space_group": "F-43m", "property": "point defect", "of": {"defect": "Te on P's site"}, "method": {"name": "HSE06 supercell at one k-point, with the atoms relaxed from where r²SCAN+rVV10 left them after a search in PBEsol, and corrected for its size, with r²SCAN+rVV10's changes of energy in a larger supercell of 128 atoms", "program": "VASP 6.6.1, with our DFT code for the band gap and the permittivities, and pydefect 0.10.1 for the correction", "known_error": "This sort of defect wasn't checked systematically, but donors' levels deeper than 0.1 eV were 0.3 eV from measured ones on average, and anion vacancies' 0.5 eV; those tests had no larger supercell and no relaxation in the hybrid. This method failed a later check on impurities of many sorts, though it would have passed without the cases in Ge. It missed 11 of 52 measured levels, and we allowed at most a fifth. With each missed one put at a band edge, it was off by 17% of the gap on average, and a guess of mid-gap by 24%. That leaves out 54 more, which it hadn't settled or hadn't been run for. Of the 33 in hosts other than Ge it missed 2, and was off by 9%, against that guess's 24%."}, "notes": ["Charges from +1 to −1 were calculated, in a supercell of 54 atoms whose images lie 12.5 Å apart. There, at one mean-value k-point, away from Γ, VASP relaxed ten defect structures with PBEsol, and then, with r²SCAN+rVV10, the best at each charge that the defect held. A relaxation stops, often at its first step in the second functional, once it is predicted to gain under 4 meV more in the first or 8 meV in the second, and that gain is counted. One that runs out of steps may have up to 50 meV left. The size correction (after Kumagai and Oba) uses a static permittivity of 12.5.", "VASP then relaxed the perfect cell and four of the defect's structures in HSE06, on the same lattice but without dispersion forces. The perfect cell's atoms hardly moved. The valence-band top is the perfect cell's highest level, moved by r²SCAN's step from its k-point to the true top, and the gap of 1.4 eV is HSE06's by our DFT code.", "A DX centre isn't ruled out, since the search has missed that deep state of charge −1 in other such donors. Only the nearest neighbours are listed, so longer bonds may be left out.", "A shallow level's depth isn't the hybrid's own, since the model takes its mass and permittivity from the study in r²SCAN."], "caution": "The crystal's structure or ground state is in some doubt; see the notes after the results.", "values": {"host_band_gap_eV": 1.42, "stable_charges": [1, 0], "further_charges_may_be_stable": true, "transition_levels": [{"charges": "+1/0", "above_valence_band_eV": 1.42, "below_conduction_band_eV": 0.0, "kind": "shallow donor"}]}, "measured": ["Measured on InP (F-43m): defect level below the conduction band 7 meV (for Te, donor)."], "structure": {"cell": {"a": 5.886}, "sites": [["In", "4a", 0, 0, 0], ["P", "4c", 0.25, 0.25, 0.25]], "relaxed_in": "r²SCAN+rVV10", "starting_structure": "a measured one from the Crystallography Open Database"}, "ground_state": {"method": "r²SCAN+rVV10", "program": "our DFT code", "energy_above_hull_meV_per_atom": 0, "magnetic_order": "none"}, "notes_on_the_results": {"notes": ["With r²SCAN+rVV10, VASP also relaxed the states that are stable or nearly so in a larger supercell, of 128 atoms whose images lie 16.6 Å apart, and corrected them likewise. That changed their energies by −0.04 eV at +1. HSE06 wasn't run in that cell, and its energies at those charges are given the same changes.", "As the Fermi level rises through the gap, the defect's charge goes from +1 to 0. (+1/0) is shallow: no deeper state of its electron was found, and a hydrogen-like model with a calculated band mass of 0.097 free-electron masses binds it by under 0.01 eV. No negative state was found to be stable in the gap.", "Counting from the valence-band top, the study from r²SCAN+rVV10's energies, in the same gap, has (+1/0) shallow, under 0.01 eV from the conduction-band bottom by a hydrogen-like model.", "At a charge of +1, it has 4 In at 2.82 Å, where P had 4 In at 2.55 Å.", "The defect's own relaxation in HSE06 gained 0.00 eV at +1, 0.01 eV at 0 and 0.02 eV at −1.", "The remaining notes are on the crystal's structure and ground state.", "At its size, the gap in r²SCAN+rVV10 is typically 20 to 40% too narrow, by our tests, and can be under half the real one."]}, "run_times": {"this_property": ["Our DFT code, r²SCAN single point, 2 runs (2 atoms): 2 s (6×6×6 k-mesh) and 3 s (9×9×9 k-mesh) on 4 vCPUs (Intel Xeon).", "Our DFT code, r²SCAN single point with band energies, 3 runs (2 atoms): from 4 s (7×7×7 k-mesh, bands at 4 k-points) to 7 s (6×6×6 k-mesh, bands at 45 k-points) on 4 vCPUs, summing to 17 s.", "Our DFT code, HSE06 single point with band energies (2 atoms, 7×7×7 k-mesh, bands at 2 k-points): 11 s on 16 vCPUs (AMD EPYC).", "Our DFT code, r²SCAN DFPT Γ-point phonons, permittivity and Born charges with their ground state (2 atoms, 432 k-points, 2,000-point k-mesh for the density and further k-points of its own for the field's response): 14 s on 4 vCPUs (AMD EPYC).", "pydefect, finite-size charge corrections, 13 runs: 2 s each on 4 vCPUs (Intel Xeon), summing to 26 s.", "Its runs, timed or not, include those on the perfect crystal, and the semilocal search for the defect's structures."]}}